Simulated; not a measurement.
{"material": "amorphous Si₆₉Zn₃₁ oxide", "family": "silicate glasses and oxynitrides", "design": {"base": "Si", "second": "Zn", "second_percent": 31, "third": null, "third_percent": 0, "fourth": null, "fourth_percent": 0, "nitrogen": 0}, "nominal_atomic_percent": {"O": 62.83, "Si": 25.65, "Zn": 11.52}, "method": "One cell of this glass, which learned potentials quenched from the melt and DFT then relaxed. One cell's values scatter about the glass's. Springs kept the hot anions from pairing. So fast a quench leaves more disorder than a real glass has, and the composition may really crystallise or unmix. VASP then calculated the cells in r²SCAN+rVV10 at one k-point, without spin. A cell counts as relaxed if no force is over 0.15 eV/Å. A learned potential proposes how the ions follow a strain or a field, and directions in which it slides are pinned. That can leave one cell's modulus a fifth too high. The moduli are Voigt's averages, an upper bound. Neighbours are counted within 1.32 times the cation's usual distance to its three nearest anions, and their means are over the cations. The mean bond length averages each kind of bond's median. The formation energy is from the elements' crystals and molecules, whose runs had their own cutoff and k-meshes, with no correction. The electrons' responses are plain r²SCAN's. The spectrum is of independent electrons on a finer mesh, with the empty bands raised by HSE06's shift. Tauc's line is fitted where α is 30,000 to 200,000 per cm, and no gap is given where it ends well below the cells' lowest transitions. The index is at 633 nm, from ε∞ in a finite field, with that spectrum's dispersion.", "check_against_measurements": {"summary": "Against measurements on dense films and bulk glasses of oxides and oxynitrides, this method's mean error, and its root-mean-square error in a change, were: density 1% low and 5% (45 cases); Young's modulus 18% low and 21% (29 cases); index 1% high and 3% (34 cases); dielectric constant κ 3% low and 37% (76 cases); Tauc gap 13% low and 23% (31 cases, and 1 with no value). Over amorphous materials of all sorts, they were 1% high and 2% for 50 bond lengths, and 1% high and 13% for 53 coordination numbers. No formation energy or thermal conductivity was compared.", "properties": {"density": {"bar": "met", "least_change_taken_as_resolved": "12%"}, "Young's modulus": {"bar": "missed, with an error in a change of 21% (23% among films), against a bar of 11% and 64% for predicting no change", "least_change_taken_as_resolved": "26%"}, "refractive index": {"bar": "missed, with an error in a change of 4.1% among films, against a bar of 3.5% and 19% for predicting no change", "least_change_taken_as_resolved": "7%"}, "dielectric constant κ": {"bar": "missed, with an error in a change of 37% (45% among films), against a bar of 15% and 90% for predicting no change", "least_change_taken_as_resolved": "57%"}, "Tauc gap": {"bar": "missed, with an error in a change of 23%, against a bar of 9% and 39% for predicting no change", "least_change_taken_as_resolved": "26%"}, "mean bond length": {"bar": "missed, with an error in a change of 2.7% among films, against a bar of 2% and 22% for predicting no change", "least_change_taken_as_resolved": "4%"}, "mean coordination number": {"bar": "missed, with an error in a change of 13% (15% among films), against a bar of 10% and 69% for predicting no change", "least_change_taken_as_resolved": "17%"}}}, "atoms_in_the_cell": {"O": 63, "Si": 26, "Zn": 11}, "density_g_per_cm3": 2.921, "youngs_modulus_gpa": 56.124, "mean_coordination": 3.946, "mean_bond_length_angstrom": 1.723, "formation_energy_ev_per_atom": -2.629, "static_dielectric_constant": 5.755, "refractive_index": 1.565, "tauc_gap_ev": 4.441, "bulk_modulus_gpa": 34.246, "shear_modulus_gpa": 22.873, "electronic_dielectric_constant": 2.414, "hse06_gap_between_levels_at_gamma_ev": 4.902, "failures": [], "structure_from_the_learned_potential": {"cubic_cell_side_angstrom": 11.406, "positions_angstrom": {"O": [[5.679, 3.501, 10.997], [5.88, 5.678, 1.069], [6.816, 4.082, 7.948], [10.886, 5.489, 0.564], [4.208, 5.579, 10.415], [7.923, 9.544, 0.567], [7.144, 6.121, 3.373], [0.845, 10.712, 7.412], [8.89, 6.814, 1.541], [4.262, 2.429, 1.611], [6.952, 1.49, 8.759], [0.097, 0.43, 9.573], [1.683, 4.622, 5.743], [11.216, 2.864, 4.873], [10.966, 2.709, 2.282], [8.911, 1.995, 3.902], [1.512, 1.099, 1.79], [5.837, 8.799, 5.453], [8.048, 6.542, 7.671], [4.68, 6.963, 3.066], [9.75, 2.254, 8.706], [3.343, 10.057, 0.55], [3.454, 2.159, 10.502], [0.174, 5.158, 3.618], [1.497, 3.676, 0.781], [2.649, 4.098, 8.826], [1.33, 10.015, 2.986], [6.845, 5.684, 10.036], [6.85, 0.415, 4.547], [4.782, 11.278, 6.037], [2.517, 10.687, 9.486], [5.903, 9.975, 2.322], [4.616, 2.57, 8.199], [2.153, 1.544, 8.278], [8.719, 2.92, 11.029], [0.168, 6.621, 8.057], [6.487, 9.827, 7.631], [10.526, 9.579, 5.766], [4.114, 8.635, 9.808], [1.627, 8.576, 10.822], [11.176, 10.551, 1.079], [4.656, 1.867, 4.213], [1.574, 5.711, 10.51], [0.747, 7.43, 4.817], [7.9, 8.664, 3.141], [8.901, 0.015, 10.046], [11.38, 7.444, 2.198], [10.382, 8.98, 8.407], [5.718, 0.938, 11.391], [10.451, 8.027, 11.143], [11.218, 3.677, 10.195], [9.679, 11.335, 7.615], [9.11, 4.778, 9.106], [3.922, 9.064, 7.251], [11.031, 0.477, 3.544], [5.223, 4.311, 3.223], [6.672, 2.147, 2.584], [2.87, 6.776, 8.45], [8.207, 11.315, 2.424], [6.242, 2.145, 6.304], [5.415, 7.006, 8.018], [1.904, 3.246, 3.369], [9.623, 6.875, 4.062]], "Si": [[0.527, 11.297, 2.308], [0.6, 4.613, 11.22], [8.372, 7.102, 3.044], [2.862, 5.533, 9.529], [7.626, 5.281, 8.676], [1.442, 0.145, 8.678], [2.935, 9.501, 10.515], [1.185, 2.686, 2.016], [5.224, 9.811, 6.583], [10.728, 10.072, 7.25], [7.679, 1.123, 3.348], [4.744, 2.255, 0.065], [3.201, 2.582, 8.939], [9.651, 3.427, 9.846], [5.179, 2.732, 2.932], [11.223, 6.709, 3.726], [5.663, 5.142, 10.985], [5.579, 1.083, 5.299], [7.526, 9.864, 2.058], [5.672, 5.785, 2.683], [10.497, 2.021, 3.689], [4.141, 7.861, 8.369], [6.187, 2.589, 7.851], [0.958, 3.995, 4.493], [10.0, 0.715, 9.041], [10.362, 6.956, 0.922]], "Zn": [[7.501, 1.542, 10.721], [0.504, 9.379, 4.571], [5.442, 8.561, 3.603], [1.147, 6.194, 6.544], [1.127, 8.996, 1.238], [6.748, 7.761, 6.941], [0.337, 7.82, 9.572], [7.602, 11.115, 8.371], [4.985, 10.806, 0.889], [9.661, 9.955, 11.353], [9.823, 7.143, 7.792]]}}, "structure_relaxed_by_dft": {"cubic_cell_side_angstrom": 11.178, "positions_angstrom": {"O": [[5.741, 3.573, 10.757], [5.88, 5.771, 1.054], [6.767, 4.19, 7.637], [10.614, 4.946, 0.708], [4.194, 5.565, 10.226], [7.919, 9.346, 0.333], [6.742, 6.488, 3.47], [0.874, 10.45, 7.262], [8.653, 6.352, 1.714], [4.19, 2.558, 1.499], [6.674, 1.653, 8.615], [0.06, 0.678, 9.261], [1.819, 4.268, 5.774], [11.173, 2.378, 4.974], [10.721, 2.382, 2.375], [8.714, 1.825, 4.031], [1.519, 0.801, 1.962], [5.543, 8.792, 5.236], [7.906, 6.63, 7.271], [4.262, 6.981, 2.835], [9.452, 2.395, 8.251], [3.346, 9.878, 0.649], [3.575, 2.186, 10.107], [11.104, 4.738, 3.943], [1.426, 3.199, 0.674], [2.529, 4.117, 8.652], [1.209, 9.462, 3.058], [6.8, 5.804, 9.741], [6.518, 0.344, 4.261], [4.525, 0.059, 5.936], [2.393, 10.564, 9.442], [5.964, 9.658, 2.111], [4.502, 2.832, 7.7], [2.199, 1.54, 7.96], [8.692, 3.09, 10.694], [0.085, 6.55, 7.816], [6.23, 9.739, 7.458], [10.255, 8.885, 6.121], [4.073, 8.554, 9.622], [1.634, 8.311, 10.66], [10.937, 10.122, 1.053], [4.481, 2.009, 4.109], [1.592, 5.54, 10.549], [0.736, 7.046, 4.917], [8.216, 8.673, 2.957], [8.645, 0.218, 9.724], [11.132, 6.904, 2.326], [10.287, 9.089, 8.828], [5.744, 1.016, 0.021], [10.323, 7.507, 11.088], [11.126, 3.67, 9.699], [9.506, 11.125, 7.343], [9.038, 4.94, 8.76], [3.67, 8.983, 7.091], [10.702, 0.11, 3.602], [5.071, 4.434, 3.175], [6.582, 2.331, 2.567], [2.707, 6.713, 8.362], [8.039, 0.084, 2.15], [6.292, 2.135, 6.053], [5.209, 6.903, 7.709], [1.88, 3.125, 3.298], [9.345, 6.683, 4.238]], "Si": [[0.478, 10.767, 2.351], [0.616, 4.305, 11.003], [8.21, 7.056, 3.103], [2.798, 5.486, 9.456], [7.546, 5.418, 8.347], [1.429, 0.22, 8.486], [2.867, 9.34, 10.409], [1.154, 2.386, 2.04], [4.959, 9.754, 6.432], [10.528, 9.83, 7.402], [7.487, 1.148, 3.231], [4.771, 2.33, 11.173], [3.192, 2.644, 8.585], [9.528, 3.545, 9.422], [5.054, 2.866, 2.853], [10.932, 6.317, 3.884], [5.689, 5.214, 10.743], [5.409, 1.154, 5.129], [7.585, 9.707, 1.832], [5.417, 5.914, 2.61], [10.294, 1.687, 3.797], [3.991, 7.784, 8.187], [6.106, 2.719, 7.553], [0.987, 3.643, 4.584], [9.731, 0.879, 8.682], [10.115, 6.423, 1.053]], "Zn": [[7.478, 1.7, 10.56], [0.407, 8.964, 4.711], [5.106, 8.541, 3.402], [1.302, 5.802, 6.646], [0.947, 8.441, 1.275], [6.487, 7.659, 6.545], [0.285, 7.498, 9.447], [7.21, 10.994, 8.372], [5.015, 10.615, 0.78], [9.64, 9.571, 10.743], [9.725, 7.102, 6.939]]}}, "run_times": ["melt and quench on the learned potential PET-MAD-S 1.6 (with VASP's single points, to correct its pressure), 4 runs (100 to 102 atoms): 5,857 to 10,938 s each on 4 vCPUs (AMD EPYC).", "r²SCAN+rVV10 relaxation in VASP, 6 runs (100 to 102 atoms): 883 to 4,000 s each on 16 vCPUs (AMD EPYC, Intel Xeon).", "r²SCAN response to a field in VASP, 4 runs (100 to 102 atoms): 918 to 1,929 s each on 16 vCPUs (AMD EPYC, Intel Xeon).", "r²SCAN+rVV10 force constants in VASP, 4 runs (100 to 102 atoms): 1,278 to 2,131 s each on 16 vCPUs (AMD EPYC, Intel Xeon).", "r²SCAN+rVV10 elastic constants in VASP, 6 runs (100 to 102 atoms): 1,545 to 2,625 s each on 16 vCPUs (AMD EPYC, Intel Xeon).", "HSE06 levels in VASP, 4 runs (100 to 102 atoms): 168 to 232 s each on 16 vCPUs (AMD EPYC).", "r²SCAN optical spectrum in VASP, 4 runs (100 to 102 atoms): 497 to 886 s each on 16 vCPUs (AMD EPYC, Intel Xeon).", "r²SCAN response to a field in VASP (again, by damped steps, as the Born charges had missed their sum rule) (102 atoms): 5,521 s on 16 vCPUs (AMD EPYC).", "melt and quench on the learned potential PET-MAD-S 1.6, 2 runs (102 atoms): 4,228 to 5,219 s each on 4 vCPUs (Intel Xeon)."]}